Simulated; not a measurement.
{"material": "LuSi on AlN(0001)", "family": "contacts to nitride semiconductors", "design": {"semiconductor": "AlN", "face": "(0001)", "contact": "LuSi"}, "name": "LuSi on AlN(0001)", "semiconductor": "AlN", "semiconductor_face": "(0001)", "contact": "LuSi", "contact_structure": "CrB type", "contact_space_group": "Cmcm", "spin": "none, so any magnetic order is left out", "terminating_element": null, "segregated_element": null, "method": "Periodic cells of alternating semiconductor and contact, each with two interfaces and its own orientation of the contact, which takes the strain. The learned potential PET-MAD chose each cell's endings and arrangement. Our DFT code then relaxed all but the semiconductor's middle in r²SCAN (PAW, 480 eV). A barrier joins r²SCAN's Fermi level to the bulk's HSE06 band edges through the electrostatic potential in that middle, with spin–orbit coupling in the valence edge. It is the named face's, and the interface energy is the mean of that face's and the opposite one's. The interface energy is against the bulk semiconductor and the strained contact, whose strain energy is the learned potential's, at the chemical potentials given, which are in the middle of any range that is left free, and against the pure element for any added atoms. That with no reservoir has each cell at the potentials that favour it least, of those that the two crystals allow. A relaxation has settled once its forces are under 0.12 eV/Å and the next step promises under 0.03 eV, or once they are under 0.35 eV/Å and two steps have gained under 0.03 eV.", "check_against_measurements": {"summary": "This method failed its comparison with measurements on such contacts. Against published electron barriers of 13 contacts on GaN and AlN, it was 1.16 eV off (root mean square), though studies of n-type and p-type layers differ by more than that among themselves. Within one study, the difference between two contacts was 1.00 eV off, which is worse than the 0.42 eV of predicting none. AlGaN₂, BN, most compounds and interface energies are unchecked. That comparison came before the search was made to favour stoichiometric faces, and a rerun of most of its cases was still worse than predicting none. The calculated gaps of GaN and AlN are 3.15 and 5.61 eV, against a measured 3.43 (Liu et al., MRS Proceedings) and 6.02 (Physical Review B 82, 075208, 2010). So these values are this method's, and aren't known to be a real contact's.", "properties": {}}, "known_limit": "Where our DFT code holds a lanthanide's 4f shell in the core, it uses pslibrary's PAW files with an added f projector. That projector was set by agreement with VASP, so a repeat in VASP isn't wholly independent.", "notes": ["on this polar face the barrier is rough, as the potential's slope in the semiconductor's middle is followed in a straight line to the face", "the 4f electrons of Lu are held in the core, as for a trivalent atom", "every interface is clean and at 0 K; the search lets the outer 3 to 4 Å of each crystal mix, which for a reactive metal can take up most or all of the contact, as that may be only 11 Å thick", "the search is short and can miss the lowest arrangement, and the barriers have no image lowering or band bending", "the k-mesh is shifted to leave out the zone's centre, so states at a band's very edge aren't sampled; a negative barrier means that the Fermi level lies in the band, and its size is rough", "VASP supplied the band edges' small steps from the k-mesh to the true extrema, and the spin–orbit shift", "in choosing the cells, any more or less N than a stoichiometric face has was priced at whichever end of the semiconductor's range of chemical potentials favours it least", "the search could add or remove outer atoms, so the element that meets the contact needn't be the one that usually ends this face"], "electron_barrier_eV": 2.04, "hole_barrier_eV": 3.57, "hse06_band_gap_eV": 5.61, "interface_energy_J_per_m2": 1.88, "interface_energy_with_no_reservoir_J_per_m2": 2.04, "values_are": "means over the cells", "cells_without_a_result": 0, "barrier_standard_error_eV": 0.14, "barrier_standard_error_is": "from the 0.27 eV by which such a contact's cells usually scatter", "chemical_potentials_against_the_elements_eV": {"Al": -1.63, "N": -1.63, "Lu": -0.87, "Si": -0.87}, "cells": [{"contact_face": "(010)", "contact_strains_percent": [-1.0, -5.1], "area_angstrom2": 58.5, "formula": "Al63Lu20N63Si20", "electron_barrier_eV": 2.22, "hole_barrier_eV": 3.39, "interface_energy_J_per_m2": 1.59, "rough_electron_barrier_at_the_opposite_face_eV": 2.78, "k_mesh": [4, 4, 1], "largest_force_eV_per_angstrom": 0.022, "relaxation_settled": true, "thickest_mixed_layer_angstrom": 0.0, "contact_atoms": 40, "contact_atoms_over_3.6_angstrom_from_the_semiconductors": 24, "structure_from_the_learned_potential": {"lattice_angstrom": [[-1.553, 8.069, 0.0], [-6.212, -5.38, 0.0], [-2.603, -3.444, 36.074]], "species": ["Lu", "Lu", "Lu", "Lu", "Si", "Si", "Si", "Si", "Si", "Si", "Si", "Si", "Lu", "Lu", "Lu", "Lu", "N", "N", "N", "N", "N", "N", "N", "Al", "Al", "Al", "Al", "Al", "Al", "Al", "N", "N", "N", "N", "N", "N", "N", "Al", "Al", "Al", "Al", "Al", "Al", "Al", "N", "N", "N", "N", "N", "N", "N", "Al", "Al", "Al", "Al", "Al", "Al", "Al", "N", "N", "N", "N", "N", "N", "N", "Al", "Al", "Al", "Al", "Al", "Al", "Al", "N", "N", "N", "N", "N", "N", "N", "Al", "Al", "Al", "Al", "Al", "Al", "Al", "N", "N", "N", "N", "N", "N", "N", "Al", "Al", "Al", "Al", "Al", "Al", "Al", "N", "N", "N", "N", "N", "N", "N", "Al", "Al", "Al", "Al", "Al", "Al", "Al", "N", "N", "N", "N", "N", "N", "N", "Al", "Al", "Al", "Al", "Al", "Al", "Al", "N", "N", "N", "N", "N", "N", "N", "Al", "Al", "Al", "Al", "Al", "Al", "Al", "Si", "Si", "Si", "Si", "Lu", "Lu", "Lu", "Lu", "Lu", "Lu", "Lu", "Lu", "Si", "Si", "Si", "Si", "Si", "Si", "Si", "Si", "Lu", "Lu", "Lu", "Lu"], "cartesian_positions_angstrom": [[-7.208, 2.433, -15.483], [-4.863, -0.27, -15.468], [-1.779, 2.438, -15.461], [-4.093, 5.116, -15.438], [-5.269, -2.945, -14.872], [-1.355, 5.124, -14.87], [-2.139, -0.254, -14.864], [-4.502, 2.438, -14.846], [-3.361, 1.046, -13.349], [-2.55, 6.431, -13.335], [-5.7, 3.78, -13.317], [-6.433, -1.618, -13.317], [-6.04, 1.042, -12.288], [-0.705, 1.046, -12.254], [-3.599, -1.632, -12.063], [-3.054, 3.644, -12.036], [-1.579, 2.652, -10.402], [-3.146, 5.273, -10.35], [-4.62, 2.669, -10.339], [-3.111, -0.13, -10.31], [-6.206, -5.319, -10.309], [-4.651, -2.615, -10.253], [-6.21, 0.104, -10.241], [-1.522, -0.96, -9.722], [-3.109, 1.688, -9.717], [-1.516, 4.494, -9.698], [-4.704, 4.452, -9.64], [-6.188, -3.516, -9.634], [-6.205, 1.888, -9.596], [-4.706, -0.847, -9.575], [-1.537, -0.917, -7.81], [-1.549, 4.475, -7.806], [-3.1, 1.77, -7.807], [-6.216, -3.572, -7.766], [-4.668, 4.471, -7.761], [-6.212, 1.818, -7.737], [-4.67, -0.884, -7.718], [-3.104, 5.37, -7.186], [-1.566, 2.688, -7.179], [-3.087, -0.012, -7.176], [-0.014, 0.008, -7.165], [-4.639, 2.681, -7.158], [-6.227, 0.012, -7.153], [-4.659, -2.688, -7.149], [-4.659, -2.693, -5.266], [-6.221, 0.002, -5.269], [-3.098, -0.003, -5.282], [-4.65, 2.684, -5.272], [-0.006, 0.003, -5.277], [-1.558, 2.691, -5.286], [-3.104, 5.377, -5.289], [-6.216, -3.585, -4.675], [-1.557, 4.481, -4.674], [-4.659, -0.894, -4.679], [-6.214, 1.797, -4.676], [-1.552, -0.902, -4.675], [-3.102, 1.788, -4.673], [-4.656, 4.481, -4.676], [-6.212, -3.586, -2.781], [-1.553, 4.483, -2.781], [-4.659, -0.897, -2.781], [-6.212, 1.793, -2.781], [-1.553, -0.897, -2.781], [-3.106, 1.793, -2.781], [-4.659, 4.483, -2.781], [-4.659, -2.69, -2.193], [-6.212, 0.0, -2.193], [-3.106, 0.0, -2.193], [-4.659, 2.69, -2.193], [0.0, 0.0, -2.193], [-1.553, 2.69, -2.193], [-3.106, 5.38, -2.193], [-4.659, -2.69, -0.294], [-6.212, 0.0, -0.294], [-3.106, 0.0, -0.294], [-4.659, 2.69, -0.294], [0.0, 0.0, -0.294], [-1.553, 2.69, -0.294], [-3.106, 5.38, -0.294], [-6.212, -3.586, 0.294], [-1.553, 4.483, 0.294], [-4.659, -0.897, 0.294], [-6.212, 1.793, 0.294], [-1.553, -0.897, 0.294], [-3.106, 1.793, 0.294], [-4.659, 4.483, 0.294], [-6.212, -3.586, 2.193], [-1.553, 4.483, 2.193], [-4.659, -0.897, 2.193], [-6.212, 1.793, 2.193], [-1.553, -0.897, 2.193], [-3.106, 1.793, 2.193], [-4.659, 4.483, 2.193], [-4.659, -2.69, 2.781], [-6.212, 0.0, 2.781], [-3.106, 0.0, 2.781], [-4.659, 2.69, 2.781], [0.0, 0.0, 2.781], [-1.553, 2.69, 2.781], [-3.106, 5.38, 2.781], [-4.664, -2.691, 4.694], [-6.216, 0.004, 4.688], [-3.104, -0.006, 4.691], [-4.663, 2.684, 4.695], [0.0, 0.006, 4.688], [-1.548, 2.695, 4.692], [-3.099, 5.378, 4.69], [-6.217, -3.588, 5.275], [-1.547, 4.486, 5.275], [-4.667, -0.894, 5.255], [-6.224, 1.792, 5.268], [-1.543, -0.898, 5.26], [-3.098, 1.792, 5.248], [-4.656, 4.485, 5.247], [-4.652, 4.484, 7.152], [-3.089, 1.789, 7.155], [-4.672, -0.894, 7.166], [-1.533, -0.897, 7.172], [-6.235, 1.793, 7.194], [-1.539, 4.494, 7.204], [-6.224, -3.587, 7.209], [-4.654, 2.679, 7.675], [-3.099, -0.015, 7.694], [-4.65, -2.689, 7.713], [-3.107, 5.385, 7.739], [-1.566, 2.706, 7.76], [-6.2, 0.01, 7.78], [-0.012, 0.007, 7.79], [-4.64, 2.645, 9.556], [-3.1, -0.045, 9.576], [-4.629, -2.709, 9.62], [-3.126, 5.381, 9.652], [-1.596, 2.732, 9.716], [-6.17, 0.029, 9.766], [-0.023, 0.038, 9.795], [-4.652, 4.402, 10.179], [-3.132, 1.724, 10.188], [-6.215, -3.493, 10.273], [-4.607, -0.942, 10.261], [-6.178, 1.862, 10.297], [-1.558, 4.548, 10.326], [-1.594, -0.919, 10.346], [-5.169, 3.109, 12.488], [-2.854, 0.364, 12.484], [-5.884, -2.405, 12.598], [-2.029, 5.657, 12.633], [-0.13, 0.277, 13.05], [-5.546, 0.334, 13.106], [-2.416, 3.004, 13.122], [-3.175, -2.302, 13.186], [-5.15, 3.027, 15.384], [-5.928, -2.358, 15.405], [-2.815, 0.344, 15.399], [-2.038, 5.717, 15.424], [-5.528, 0.339, 16.066], [-2.434, 3.028, 16.072], [-0.098, 0.336, 16.063], [-3.206, -2.349, 16.083], [-4.37, -1.008, 17.687], [-1.265, 1.678, 17.677], [-6.697, 1.68, 17.683], [-3.595, 4.368, 17.683], [-0.876, 4.369, 18.353], [-3.983, 1.679, 18.349], [-1.651, -1.01, 18.35], [-4.761, -3.702, 18.347]]}, "structure_relaxed_in_r2scan": {"lattice_angstrom": [[-1.553, 8.069, 0.0], [-6.212, -5.38, 0.0], [-2.597, -3.478, 36.093]], "species": ["Lu", "Lu", "Lu", "Lu", "Si", "Si", "Si", "Si", "Si", "Si", "Si", "Si", "Lu", "Lu", "Lu", "Lu", "N", "N", "N", "N", "N", "N", "N", "Al", "Al", "Al", "Al", "Al", "Al", "Al", "N", "N", "N", "N", "N", "N", "N", "Al", "Al", "Al", "Al", "Al", "Al", "Al", "N", "N", "N", "N", "N", "N", "N", "Al", "Al", "Al", "Al", "Al", "Al", "Al", "N", "N", "N", "N", "N", "N", "N", "Al", "Al", "Al", "Al", "Al", "Al", "Al", "N", "N", "N", "N", "N", "N", "N", "Al", "Al", "Al", "Al", "Al", "Al", "Al", "N", "N", "N", "N", "N", "N", "N", "Al", "Al", "Al", "Al", "Al", "Al", "Al", "N", "N", "N", "N", "N", "N", "N", "Al", "Al", "Al", "Al", "Al", "Al", "Al", "N", "N", "N", "N", "N", "N", "N", "Al", "Al", "Al", "Al", "Al", "Al", "Al", "N", "N", "N", "N", "N", "N", "N", "Al", "Al", "Al", "Al", "Al", "Al", "Al", "Si", "Si", "Si", "Si", "Lu", "Lu", "Lu", "Lu", "Lu", "Lu", "Lu", "Lu", "Si", "Si", "Si", "Si", "Si", "Si", "Si", "Si", "Lu", "Lu", "Lu", "Lu"], "cartesian_positions_angstrom": [[-7.221, 2.451, -15.498], [-4.888, -0.241, -15.503], [-1.786, 2.448, -15.488], [-4.109, 5.134, -15.488], [-5.279, -2.925, -14.909], [-1.377, 5.138, -14.909], [-2.161, -0.244, -14.889], [-4.51, 2.451, -14.879], [-3.373, 1.068, -13.342], [-2.568, 6.446, -13.325], [-5.697, 3.809, -13.324], [-6.451, -1.592, -13.318], [-6.051, 1.085, -12.254], [-0.702, 1.062, -12.244], [-3.63, -1.61, -12.062], [-3.038, 3.675, -12.035], [-1.578, 2.648, -10.383], [-3.145, 5.271, -10.322], [-4.629, 2.666, -10.309], [-3.113, -0.128, -10.275], [-6.198, -5.319, -10.303], [-4.647, -2.608, -10.217], [-6.205, 0.109, -10.214], [-1.52, -0.962, -9.733], [-3.112, 1.69, -9.724], [-1.511, 4.491, -9.702], [-4.704, 4.453, -9.643], [-6.184, -3.515, -9.635], [-6.204, 1.89, -9.582], [-4.705, -0.845, -9.564], [-1.533, -0.918, -7.795], [-1.547, 4.473, -7.789], [-3.099, 1.771, -7.789], [-6.217, -3.574, -7.751], [-4.666, 4.47, -7.742], [-6.213, 1.819, -7.712], [-4.67, -0.884, -7.693], [-3.102, 5.369, -7.192], [-1.566, 2.687, -7.182], [-3.084, -0.012, -7.183], [-0.015, 0.008, -7.166], [-4.637, 2.681, -7.161], [-6.227, 0.011, -7.156], [-4.658, -2.69, -7.156], [-4.659, -2.694, -5.259], [-6.22, 0.002, -5.26], [-3.097, -0.003, -5.274], [-4.65, 2.684, -5.262], [-0.006, 0.004, -5.266], [-1.556, 2.691, -5.277], [-3.104, 5.377, -5.281], [-6.215, -3.584, -4.68], [-1.557, 4.482, -4.68], [-4.658, -0.895, -4.688], [-6.213, 1.797, -4.683], [-1.552, -0.901, -4.681], [-3.101, 1.787, -4.68], [-4.655, 4.48, -4.683], [-6.212, -3.586, -2.781], [-1.553, 4.483, -2.781], [-4.659, -0.897, -2.781], [-6.212, 1.793, -2.781], [-1.553, -0.897, -2.781], [-3.106, 1.793, -2.781], [-4.659, 4.483, -2.781], [-4.659, -2.69, -2.193], [-6.212, 0.0, -2.193], [-3.106, 0.0, -2.193], [-4.659, 2.69, -2.193], [0.0, 0.0, -2.193], [-1.553, 2.69, -2.193], [-3.106, 5.38, -2.193], [-4.659, -2.69, -0.294], [-6.212, 0.0, -0.294], [-3.106, 0.0, -0.294], [-4.659, 2.69, -0.294], [0.0, 0.0, -0.294], [-1.553, 2.69, -0.294], [-3.106, 5.38, -0.294], [-6.212, -3.586, 0.294], [-1.553, 4.483, 0.294], [-4.659, -0.897, 0.294], [-6.212, 1.793, 0.294], [-1.553, -0.897, 0.294], [-3.106, 1.793, 0.294], [-4.659, 4.483, 0.294], [-6.212, -3.586, 2.193], [-1.553, 4.483, 2.193], [-4.659, -0.897, 2.193], [-6.212, 1.793, 2.193], [-1.553, -0.897, 2.193], [-3.106, 1.793, 2.193], [-4.659, 4.483, 2.193], [-4.659, -2.69, 2.781], [-6.212, 0.0, 2.781], [-3.106, 0.0, 2.781], [-4.659, 2.69, 2.781], [0.0, 0.0, 2.781], [-1.553, 2.69, 2.781], [-3.106, 5.38, 2.781], [-4.663, -2.69, 4.684], [-6.215, 0.005, 4.681], [-3.103, -0.004, 4.683], [-4.662, 2.686, 4.686], [0.002, 0.007, 4.681], [-1.547, 2.697, 4.684], [-3.099, 5.379, 4.682], [-6.216, -3.587, 5.285], [-1.547, 4.487, 5.284], [-4.667, -0.894, 5.262], [-6.222, 1.793, 5.278], [-1.542, -0.896, 5.267], [-3.097, 1.796, 5.255], [-4.656, 4.486, 5.257], [-4.653, 4.484, 7.149], [-3.089, 1.794, 7.146], [-4.671, -0.894, 7.158], [-1.531, -0.896, 7.164], [-6.232, 1.796, 7.189], [-1.541, 4.495, 7.199], [-6.221, -3.583, 7.203], [-4.651, 2.68, 7.703], [-3.098, -0.011, 7.704], [-4.648, -2.688, 7.741], [-3.11, 5.388, 7.761], [-1.564, 2.707, 7.786], [-6.198, 0.011, 7.801], [-0.009, 0.011, 7.815], [-4.633, 2.639, 9.57], [-3.098, -0.046, 9.564], [-4.625, -2.706, 9.632], [-3.135, 5.382, 9.658], [-1.592, 2.732, 9.717], [-6.172, 0.022, 9.752], [-0.016, 0.041, 9.785], [-4.656, 4.394, 10.207], [-3.121, 1.712, 10.208], [-6.211, -3.489, 10.31], [-4.606, -0.936, 10.284], [-6.181, 1.851, 10.325], [-1.562, 4.55, 10.338], [-1.589, -0.91, 10.344], [-5.198, 3.104, 12.515], [-2.854, 0.361, 12.464], [-5.905, -2.441, 12.616], [-2.021, 5.62, 12.614], [-0.144, 0.239, 13.087], [-5.55, 0.31, 13.14], [-2.424, 2.989, 13.158], [-3.185, -2.3, 13.195], [-5.152, 3.005, 15.395], [-5.947, -2.366, 15.412], [-2.821, 0.319, 15.408], [-2.058, 5.707, 15.427], [-5.54, 0.325, 16.049], [-2.449, 3.009, 16.067], [-0.11, 0.324, 16.042], [-3.22, -2.368, 16.075], [-4.383, -1.018, 17.687], [-1.273, 1.665, 17.672], [-6.705, 1.666, 17.665], [-3.609, 4.359, 17.688], [-0.892, 4.362, 18.332], [-3.99, 1.668, 18.331], [-1.661, -1.021, 18.329], [-4.771, -3.713, 18.331]]}}, {"contact_face": "(111)", "contact_strains_percent": [2.6, -4.1], "area_angstrom2": 58.5, "formula": "Al63Lu20N63Si19", "electron_barrier_eV": 2.09, "hole_barrier_eV": 3.52, "interface_energy_J_per_m2": 1.88, "rough_electron_barrier_at_the_opposite_face_eV": 2.46, "k_mesh": [6, 4, 1], "largest_force_eV_per_angstrom": 0.041, "relaxation_settled": true, "thickest_mixed_layer_angstrom": 0.0, "contact_atoms": 39, "contact_atoms_over_3.6_angstrom_from_the_semiconductors": 24, "structure_from_the_learned_potential": {"lattice_angstrom": [[0.0, 5.38, 0.0], [-10.871, -2.69, 0.0], [5.057, 2.797, 36.023]], "species": ["Lu", "Lu", "Si", "Si", "Si", "Si", "Lu", "Lu", "Lu", "Si", "Lu", "N", "N", "N", "N", "N", "N", "N", "Al", "Al", "Al", "Al", "Al", "Al", "Al", "N", "N", "N", "N", "N", "N", "N", "Al", "Al", "Al", "Al", "Al", "Al", "Al", "N", "N", "N", "N", "N", "N", "N", "Al", "Al", "Al", "Al", "Al", "Al", "Al", "N", "N", "N", "N", "N", "N", "N", "Al", "Al", "Al", "Al", "Al", "Al", "Al", "N", "N", "N", "N", "N", "N", "N", "Al", "Al", "Al", "Al", "Al", "Al", "Al", "N", "N", "N", "N", "N", "N", "N", "Al", "Al", "Al", "Al", "Al", "Al", "Al", "N", "N", "N", "N", "N", "N", "N", "Al", "Al", "Al", "Al", "Al", "Al", "Al", "N", "N", "N", "N", "N", "N", "N", "Al", "Al", "Al", "Al", "Al", "Al", "Al", "N", "N", "N", "N", "N", "N", "N", "Al", "Al", "Al", "Al", "Al", "Al", "Al", "Si", "Si", "Lu", "Lu", "Si", "Si", "Lu", "Lu", "Si", "Si", "Lu", "Lu", "Lu", "Lu", "Si", "Si", "Si", "Si", "Lu", "Lu", "Lu", "Lu", "Si", "Si", "Si", "Si", "Lu", "Lu"], "cartesian_positions_angstrom": [[-10.2, 1.123, -14.861], [-4.731, 2.406, -14.845], [-5.474, -0.269, -14.699], [0.018, 1.148, -14.625], [-1.141, -0.191, -13.117], [-6.539, -1.604, -13.03], [-1.752, 2.539, -12.603], [-7.247, 1.0, -12.308], [-3.963, -0.097, -12.288], [-4.745, 2.592, -12.012], [-9.486, -1.828, -11.951], [-9.282, -0.105, -10.42], [-7.815, 2.604, -10.403], [-1.558, 2.694, -10.347], [-6.205, 0.053, -10.3], [-10.782, -2.664, -10.236], [-3.157, 0.022, -10.23], [-4.69, 2.736, -10.208], [-1.529, 4.516, -9.766], [-7.714, -0.948, -9.707], [-9.329, 1.682, -9.665], [-3.078, 1.809, -9.643], [-0.03, 1.805, -9.639], [-6.25, 1.8, -9.617], [-4.697, -0.836, -9.564], [-1.551, 4.489, -7.828], [-7.76, -0.921, -7.816], [-9.302, 1.752, -7.786], [-3.109, 1.814, -7.771], [-10.872, -0.881, -7.773], [-6.217, 1.801, -7.757], [-4.673, -0.892, -7.724], [0.001, 5.369, -7.208], [-3.087, 0.007, -7.179], [-1.553, 2.716, -7.173], [-7.777, 2.68, -7.16], [-9.31, -0.022, -7.162], [-6.23, -0.001, -7.149], [-4.659, 2.69, -7.137], [-9.314, -0.008, -5.28], [-6.22, -0.001, -5.271], [-7.77, 2.689, -5.278], [-3.1, 0.002, -5.285], [-4.66, 2.687, -5.262], [0.002, -0.003, -5.302], [-1.551, 2.695, -5.282], [-0.002, 1.788, -4.682], [-7.768, -0.901, -4.665], [-9.324, 1.79, -4.678], [-4.655, -0.893, -4.675], [-6.216, 1.793, -4.668], [-1.55, 4.486, -4.678], [-3.101, 1.793, -4.673], [0.0, 1.793, -2.781], [-7.765, -0.897, -2.781], [-9.318, 1.793, -2.781], [-4.659, -0.897, -2.781], [-6.212, 1.793, -2.781], [-1.553, 4.483, -2.781], [-3.106, 1.793, -2.781], [-9.318, 0.0, -2.193], [-6.212, 0.0, -2.193], [-7.765, 2.69, -2.193], [-3.106, 0.0, -2.193], [-4.659, 2.69, -2.193], [0.0, 0.0, -2.193], [-1.553, 2.69, -2.193], [-9.318, 0.0, -0.294], [-6.212, 0.0, -0.294], [-7.765, 2.69, -0.294], [-3.106, 0.0, -0.294], [-4.659, 2.69, -0.294], [0.0, 0.0, -0.294], [-1.553, 2.69, -0.294], [0.0, 1.793, 0.294], [-7.765, -0.897, 0.294], [-9.318, 1.793, 0.294], [-4.659, -0.897, 0.294], [-6.212, 1.793, 0.294], [-1.553, 4.483, 0.294], [-3.106, 1.793, 0.294], [0.0, 1.793, 2.193], [-7.765, -0.897, 2.193], [-9.318, 1.793, 2.193], [-4.659, -0.897, 2.193], [-6.212, 1.793, 2.193], [-1.553, 4.483, 2.193], [-3.106, 1.793, 2.193], [-9.318, 0.0, 2.781], [-6.212, 0.0, 2.781], [-7.765, 2.69, 2.781], [-3.106, 0.0, 2.781], [-4.659, 2.69, 2.781], [0.0, 0.0, 2.781], [-1.553, 2.69, 2.781], [-9.332, -0.002, 4.7], [-6.21, 0.002, 4.685], [-7.771, 2.682, 4.683], [-3.094, 0.004, 4.709], [-4.654, 2.696, 4.687], [-0.0, -0.001, 4.697], [-1.55, 2.689, 4.699], [-0.01, 1.782, 5.28], [-7.769, -0.901, 5.23], [-9.324, 1.792, 5.266], [-4.656, -0.891, 5.252], [-6.21, 1.801, 5.241], [-1.539, 4.476, 5.272], [-3.104, 1.805, 5.264], [-7.765, -0.907, 7.121], [-6.204, 1.814, 7.149], [-4.655, -0.874, 7.173], [-3.111, 1.821, 7.192], [-9.323, 1.785, 7.198], [-1.527, 4.466, 7.209], [-0.021, 1.763, 7.228], [-6.24, 0.019, 7.672], [-3.082, 0.016, 7.692], [-9.304, -0.03, 7.706], [-7.757, 2.697, 7.71], [-4.672, 2.718, 7.727], [-1.561, 2.683, 7.792], [-10.862, 2.664, 7.801], [-6.263, 0.04, 9.562], [-3.056, 0.035, 9.587], [-9.28, -0.072, 9.59], [-7.754, 2.688, 9.616], [-4.688, 2.788, 9.694], [-1.58, 2.67, 9.783], [-10.845, 2.621, 9.867], [-4.669, -0.736, 10.064], [-9.209, 1.68, 10.197], [-3.193, 1.784, 10.269], [-10.829, -0.893, 10.28], [-6.23, 1.793, 10.263], [-7.734, -0.926, 10.29], [-1.626, 4.477, 10.35], [-4.454, 0.738, 12.353], [-9.959, -0.225, 12.556], [-5.093, 3.42, 12.729], [-10.571, 2.431, 12.77], [-7.971, -1.669, 12.911], [-2.445, -0.508, 13.093], [-1.86, 2.225, 13.188], [-7.35, 0.981, 13.193], [-3.743, 3.571, 15.142], [-9.203, 2.256, 15.189], [-4.454, 0.882, 15.244], [-9.889, -0.43, 15.314], [-1.186, 4.966, 15.83], [-6.638, 3.638, 15.751], [-7.315, 0.956, 16.024], [-1.886, 2.275, 16.043], [-8.457, -0.315, 17.756], [-3.035, 1.02, 17.786], [-3.727, 3.715, 17.972], [-9.163, 2.378, 17.968], [-0.455, 2.403, 18.504], [-5.869, 1.089, 18.498], [-6.572, -1.594, 18.668], [-1.156, -0.286, 18.722], [-7.703, 2.522, 20.417], [-2.303, 3.818, 20.508], [-2.998, 1.129, 20.663], [-8.425, -0.163, 20.547]]}, "structure_relaxed_in_r2scan": {"lattice_angstrom": [[0.0, 5.38, 0.0], [-10.871, -2.69, 0.0], [5.035, 2.954, 36.097]], "species": ["Lu", "Lu", "Si", "Si", "Si", "Si", "Lu", "Lu", "Lu", "Si", "Lu", "N", "N", "N", "N", "N", "N", "N", "Al", "Al", "Al", "Al", "Al", "Al", "Al", "N", "N", "N", "N", "N", "N", "N", "Al", "Al", "Al", "Al", "Al", "Al", "Al", "N", "N", "N", "N", "N", "N", "N", "Al", "Al", "Al", "Al", "Al", "Al", "Al", "N", "N", "N", "N", "N", "N", "N", "Al", "Al", "Al", "Al", "Al", "Al", "Al", "N", "N", "N", "N", "N", "N", "N", "Al", "Al", "Al", "Al", "Al", "Al", "Al", "N", "N", "N", "N", "N", "N", "N", "Al", "Al", "Al", "Al", "Al", "Al", "Al", "N", "N", "N", "N", "N", "N", "N", "Al", "Al", "Al", "Al", "Al", "Al", "Al", "N", "N", "N", "N", "N", "N", "N", "Al", "Al", "Al", "Al", "Al", "Al", "Al", "N", "N", "N", "N", "N", "N", "N", "Al", "Al", "Al", "Al", "Al", "Al", "Al", "Si", "Si", "Lu", "Lu", "Si", "Si", "Lu", "Lu", "Si", "Si", "Lu", "Lu", "Lu", "Lu", "Si", "Si", "Si", "Si", "Lu", "Lu", "Lu", "Lu", "Si", "Si", "Si", "Si", "Lu", "Lu"], "cartesian_positions_angstrom": [[-10.169, 1.131, -14.874], [-4.689, 2.401, -14.848], [-5.416, -0.276, -14.71], [0.074, 1.14, -14.638], [-1.079, -0.176, -13.078], [-6.488, -1.566, -12.999], [-1.738, 2.56, -12.593], [-7.186, 1.041, -12.306], [-3.878, -0.066, -12.323], [-4.702, 2.614, -11.979], [-9.467, -1.811, -11.934], [-9.283, -0.105, -10.373], [-7.812, 2.603, -10.374], [-1.556, 2.698, -10.328], [-6.222, 0.063, -10.233], [-10.772, -2.659, -10.193], [-3.154, 0.027, -10.223], [-4.698, 2.737, -10.155], [-1.524, 4.524, -9.778], [-7.719, -0.945, -9.696], [-9.322, 1.68, -9.667], [-3.082, 1.814, -9.651], [-0.028, 1.81, -9.64], [-6.254, 1.802, -9.598], [-4.699, -0.827, -9.581], [-1.554, 4.491, -7.81], [-7.765, -0.925, -7.779], [-9.3, 1.753, -7.761], [-3.108, 1.814, -7.753], [-10.874, -0.879, -7.751], [-6.221, 1.805, -7.72], [-4.67, -0.886, -7.711], [0.001, 5.37, -7.221], [-3.089, 0.01, -7.187], [-1.554, 2.718, -7.178], [-7.779, 2.679, -7.151], [-9.312, -0.021, -7.161], [-6.23, -0.001, -7.156], [-4.658, 2.696, -7.146], [-9.314, -0.007, -5.265], [-6.221, -0.0, -5.26], [-7.772, 2.689, -5.258], [-3.101, 0.003, -5.276], [-4.659, 2.69, -5.255], [0.001, -0.002, -5.294], [-1.553, 2.696, -5.272], [-0.003, 1.788, -4.69], [-7.768, -0.9, -4.671], [-9.326, 1.79, -4.684], [-4.656, -0.892, -4.684], [-6.215, 1.794, -4.676], [-1.549, 4.488, -4.687], [-3.102, 1.794, -4.682], [0.0, 1.793, -2.781], [-7.765, -0.897, -2.781], [-9.318, 1.793, -2.781], [-4.659, -0.897, -2.781], [-6.212, 1.793, -2.781], [-1.553, 4.483, -2.781], [-3.106, 1.793, -2.781], [-9.318, 0.0, -2.193], [-6.212, 0.0, -2.193], [-7.765, 2.69, -2.193], [-3.106, 0.0, -2.193], [-4.659, 2.69, -2.193], [0.0, 0.0, -2.193], [-1.553, 2.69, -2.193], [-9.318, 0.0, -0.294], [-6.212, 0.0, -0.294], [-7.765, 2.69, -0.294], [-3.106, 0.0, -0.294], [-4.659, 2.69, -0.294], [0.0, 0.0, -0.294], [-1.553, 2.69, -0.294], [0.0, 1.793, 0.294], [-7.765, -0.897, 0.294], [-9.318, 1.793, 0.294], [-4.659, -0.897, 0.294], [-6.212, 1.793, 0.294], [-1.553, 4.483, 0.294], [-3.106, 1.793, 0.294], [0.0, 1.793, 2.193], [-7.765, -0.897, 2.193], [-9.318, 1.793, 2.193], [-4.659, -0.897, 2.193], [-6.212, 1.793, 2.193], [-1.553, 4.483, 2.193], [-3.106, 1.793, 2.193], [-9.318, 0.0, 2.781], [-6.212, 0.0, 2.781], [-7.765, 2.69, 2.781], [-3.106, 0.0, 2.781], [-4.659, 2.69, 2.781], [0.0, 0.0, 2.781], [-1.553, 2.69, 2.781], [-9.332, -0.005, 4.688], [-6.208, 0.001, 4.675], [-7.769, 2.681, 4.673], [-3.096, 0.002, 4.697], [-4.654, 2.693, 4.675], [-0.001, -0.003, 4.682], [-1.552, 2.686, 4.69], [-0.011, 1.778, 5.291], [-7.767, -0.901, 5.241], [-9.325, 1.791, 5.272], [-4.655, -0.897, 5.265], [-6.207, 1.8, 5.254], [-1.54, 4.474, 5.285], [-3.107, 1.802, 5.279], [-7.764, -0.904, 7.118], [-6.201, 1.811, 7.146], [-4.654, -0.888, 7.166], [-3.116, 1.812, 7.189], [-9.324, 1.784, 7.176], [-1.528, 4.463, 7.198], [-0.022, 1.756, 7.214], [-6.232, 0.015, 7.702], [-3.084, 0.005, 7.723], [-9.31, -0.027, 7.724], [-7.76, 2.694, 7.732], [-4.673, 2.71, 7.781], [-1.563, 2.678, 7.816], [-10.858, 2.655, 7.838], [-6.247, 0.036, 9.573], [-3.061, 0.02, 9.594], [-9.297, -0.059, 9.586], [-7.755, 2.696, 9.609], [-4.682, 2.774, 9.734], [-1.58, 2.669, 9.755], [-10.837, 2.615, 9.842], [-4.664, -0.742, 10.13], [-9.192, 1.685, 10.264], [-3.169, 1.769, 10.318], [-10.842, -0.896, 10.298], [-6.248, 1.789, 10.317], [-7.746, -0.913, 10.278], [-1.617, 4.472, 10.369], [-4.482, 0.642, 12.412], [-10.024, -0.32, 12.594], [-5.098, 3.307, 12.739], [-10.593, 2.342, 12.79], [-7.994, -1.73, 12.871], [-2.494, -0.599, 13.127], [-1.88, 2.122, 13.259], [-7.381, 0.942, 13.169], [-3.758, 3.575, 15.159], [-9.215, 2.261, 15.215], [-4.459, 0.891, 15.272], [-9.88, -0.421, 15.33], [-1.209, 4.971, 15.868], [-6.656, 3.646, 15.789], [-7.292, 0.968, 16.035], [-1.865, 2.276, 16.087], [-8.466, -0.259, 17.812], [-3.024, 1.074, 17.853], [-3.706, 3.77, 18.027], [-9.132, 2.43, 18.021], [-0.452, 2.472, 18.565], [-5.872, 1.171, 18.563], [-6.555, -1.512, 18.725], [-1.115, -0.22, 18.77], [-7.698, 2.653, 20.507], [-2.292, 3.958, 20.598], [-2.968, 1.259, 20.737], [-8.395, -0.032, 20.61]]}}, {"contact_face": "(111)", "contact_strains_percent": [1.7, -3.3], "area_angstrom2": 58.5, "formula": "Al63Lu20N63Si17", "electron_barrier_eV": 1.97, "hole_barrier_eV": 3.64, "interface_energy_J_per_m2": 1.92, "rough_electron_barrier_at_the_opposite_face_eV": 2.18, "k_mesh": [6, 4, 1], "largest_force_eV_per_angstrom": 0.099, "relaxation_settled": true, "thickest_mixed_layer_angstrom": 0.0, "contact_atoms": 37, "contact_atoms_over_3.6_angstrom_from_the_semiconductors": 24, "structure_from_the_learned_potential": {"lattice_angstrom": [[0.0, 5.38, 0.0], [-10.871, -2.69, 0.0], [5.147, 1.423, 35.806]], "species": ["Lu", "Lu", "Si", "Si", "Si", "Lu", "Lu", "Lu", "Lu", "N", "N", "N", "N", "N", "N", "N", "Al", "Al", "Al", "Al", "Al", "Al", "Al", "N", "N", "N", "N", "N", "N", "N", "Al", "Al", "Al", "Al", "Al", "Al", "Al", "N", "N", "N", "N", "N", "N", "N", "Al", "Al", "Al", "Al", "Al", "Al", "Al", "N", "N", "N", "N", "N", "N", "N", "Al", "Al", "Al", "Al", "Al", "Al", "Al", "N", "N", "N", "N", "N", "N", "N", "Al", "Al", "Al", "Al", "Al", "Al", "Al", "N", "N", "N", "N", "N", "N", "N", "Al", "Al", "Al", "Al", "Al", "Al", "Al", "N", "N", "N", "N", "N", "N", "N", "Al", "Al", "Al", "Al", "Al", "Al", "Al", "N", "N", "N", "N", "N", "N", "N", "Al", "Al", "Al", "Al", "Al", "Al", "Al", "N", "N", "N", "N", "N", "N", "N", "Al", "Al", "Al", "Al", "Al", "Al", "Al", "Si", "Si", "Lu", "Lu", "Si", "Si", "Lu", "Lu", "Si", "Si", "Lu", "Lu", "Lu", "Lu", "Si", "Si", "Si", "Si", "Lu", "Lu", "Lu", "Lu", "Si", "Si", "Si", "Si", "Lu", "Lu"], "cartesian_positions_angstrom": [[-2.658, 3.103, -14.633], [-8.132, -0.972, -14.573], [-5.586, 3.083, -14.486], [-0.116, 1.787, -14.26], [-4.47, 1.682, -12.98], [-7.237, 1.535, -12.316], [-1.934, 0.75, -12.203], [-4.959, -1.066, -12.028], [-10.742, 0.739, -11.932], [-1.5, 2.573, -10.441], [-0.076, 5.242, -10.43], [-7.722, 2.648, -10.368], [-9.358, -0.003, -10.359], [-6.184, 0.063, -10.351], [-3.145, 0.008, -10.34], [-4.67, 2.878, -10.12], [-7.754, -0.904, -9.8], [-3.157, 1.853, -9.703], [-1.625, 4.393, -9.676], [-10.858, -1.043, -9.681], [-9.278, 1.795, -9.679], [-6.155, 1.856, -9.612], [-4.656, -0.782, -9.437], [-7.759, -0.896, -7.859], [-10.87, -0.938, -7.818], [-1.567, 4.453, -7.808], [-3.095, 1.793, -7.802], [-9.32, 1.793, -7.814], [-6.214, 1.8, -7.746], [-4.66, -0.846, -7.629], [-9.311, -0.016, -7.213], [-7.77, 2.708, -7.183], [-1.545, 2.666, -7.174], [-0.004, 5.35, -7.176], [-4.651, 2.692, -7.149], [-6.254, 0.018, -7.127], [-3.079, 0.022, -7.122], [-9.321, -0.005, -5.314], [-6.232, 0.003, -5.256], [-7.773, 2.696, -5.293], [-3.089, 0.006, -5.256], [-4.653, 2.684, -5.269], [-0.001, -0.009, -5.294], [-1.546, 2.686, -5.291], [0.004, 1.788, -4.679], [-7.776, -0.898, -4.666], [-9.316, 1.787, -4.681], [-4.661, -0.893, -4.675], [-6.217, 1.8, -4.669], [-1.547, 4.477, -4.664], [-3.101, 1.798, -4.66], [0.0, 1.793, -2.781], [-7.765, -0.897, -2.781], [-9.318, 1.793, -2.781], [-4.659, -0.897, -2.781], [-6.212, 1.793, -2.781], [-1.553, 4.483, -2.781], [-3.106, 1.793, -2.781], [-9.318, 0.0, -2.193], [-6.212, 0.0, -2.193], [-7.765, 2.69, -2.193], [-3.106, 0.0, -2.193], [-4.659, 2.69, -2.193], [0.0, 0.0, -2.193], [-1.553, 2.69, -2.193], [-9.318, 0.0, -0.294], [-6.212, 0.0, -0.294], [-7.765, 2.69, -0.294], [-3.106, 0.0, -0.294], [-4.659, 2.69, -0.294], [0.0, 0.0, -0.294], [-1.553, 2.69, -0.294], [0.0, 1.793, 0.294], [-7.765, -0.897, 0.294], [-9.318, 1.793, 0.294], [-4.659, -0.897, 0.294], [-6.212, 1.793, 0.294], [-1.553, 4.483, 0.294], [-3.106, 1.793, 0.294], [0.0, 1.793, 2.193], [-7.765, -0.897, 2.193], [-9.318, 1.793, 2.193], [-4.659, -0.897, 2.193], [-6.212, 1.793, 2.193], [-1.553, 4.483, 2.193], [-3.106, 1.793, 2.193], [-9.318, 0.0, 2.781], [-6.212, 0.0, 2.781], [-7.765, 2.69, 2.781], [-3.106, 0.0, 2.781], [-4.659, 2.69, 2.781], [0.0, 0.0, 2.781], [-1.553, 2.69, 2.781], [-9.305, -0.004, 4.688], [-6.214, 0.003, 4.703], [-7.756, 2.69, 4.692], [-3.114, 0.006, 4.683], [-4.663, 2.694, 4.713], [0.002, -0.006, 4.703], [-1.561, 2.687, 4.684], [0.002, 1.804, 5.231], [-7.758, -0.904, 5.271], [-9.3, 1.787, 5.248], [-4.658, -0.885, 5.27], [-6.215, 1.792, 5.281], [-1.573, 4.482, 5.238], [-3.109, 1.79, 5.264], [-10.867, -0.874, 7.134], [-1.588, 4.484, 7.144], [-9.291, 1.782, 7.166], [-4.649, -0.87, 7.195], [-3.103, 1.791, 7.197], [-7.758, -0.918, 7.206], [-6.22, 1.789, 7.225], [-0.009, 5.379, 7.598], [-4.656, 2.714, 7.718], [-1.544, 2.701, 7.704], [-9.313, -0.011, 7.723], [-6.212, -0.016, 7.778], [-3.101, 0.011, 7.777], [-7.769, 2.682, 7.784], [-0.027, 5.365, 9.444], [-4.652, 2.757, 9.616], [-1.528, 2.703, 9.644], [-9.334, -0.027, 9.662], [-6.222, -0.03, 9.711], [-3.068, 0.05, 9.808], [-7.794, 2.658, 9.825], [-0.01, 1.706, 10.157], [-9.454, 1.782, 10.166], [-6.142, 1.788, 10.222], [-3.119, 1.908, 10.195], [-1.454, 4.485, 10.244], [-4.64, -0.883, 10.374], [-7.8, -0.883, 10.36], [-10.659, -2.41, 12.321], [-5.242, 1.598, 12.575], [-2.685, 0.286, 12.708], [-8.006, 1.828, 12.774], [-3.376, 3.054, 12.949], [-8.667, -0.844, 13.189], [-0.453, 3.025, 13.111], [-5.857, -1.005, 13.33], [-2.278, 1.604, 15.139], [-7.712, 3.035, 15.212], [-10.6, -2.347, 15.208], [-5.155, 1.69, 15.357], [-8.471, 0.383, 15.852], [-3.037, 4.345, 15.818], [-5.908, -0.93, 16.13], [-0.493, 3.079, 15.965], [-4.948, 3.033, 17.862], [-10.388, -1.008, 17.721], [-2.405, 1.73, 17.952], [-7.837, 3.101, 18.019], [-5.727, 0.423, 18.636], [-0.294, 4.422, 18.468], [-3.169, 4.5, 18.711], [-8.613, 0.451, 18.713], [-2.211, 3.055, 20.468], [-7.601, -0.919, 20.564], [-10.533, -0.966, 20.511], [-5.068, 3.169, 20.698]]}, "structure_relaxed_in_r2scan": {"lattice_angstrom": [[0.0, 5.38, 0.0], [-10.871, -2.69, 0.0], [4.658, 1.508, 35.881]], "species": ["Lu", "Lu", "Si", "Si", "Si", "Lu", "Lu", "Lu", "Lu", "N", "N", "N", "N", "N", "N", "N", "Al", "Al", "Al", "Al", "Al", "Al", "Al", "N", "N", "N", "N", "N", "N", "N", "Al", "Al", "Al", "Al", "Al", "Al", "Al", "N", "N", "N", "N", "N", "N", "N", "Al", "Al", "Al", "Al", "Al", "Al", "Al", "N", "N", "N", "N", "N", "N", "N", "Al", "Al", "Al", "Al", "Al", "Al", "Al", "N", "N", "N", "N", "N", "N", "N", "Al", "Al", "Al", "Al", "Al", "Al", "Al", "N", "N", "N", "N", "N", "N", "N", "Al", "Al", "Al", "Al", "Al", "Al", "Al", "N", "N", "N", "N", "N", "N", "N", "Al", "Al", "Al", "Al", "Al", "Al", "Al", "N", "N", "N", "N", "N", "N", "N", "Al", "Al", "Al", "Al", "Al", "Al", "Al", "N", "N", "N", "N", "N", "N", "N", "Al", "Al", "Al", "Al", "Al", "Al", "Al", "Si", "Si", "Lu", "Lu", "Si", "Si", "Lu", "Lu", "Si", "Si", "Lu", "Lu", "Lu", "Lu", "Si", "Si", "Si", "Si", "Lu", "Lu", "Lu", "Lu", "Si", "Si", "Si", "Si", "Lu", "Lu"], "cartesian_positions_angstrom": [[-2.66, 3.124, -14.621], [-8.144, -0.93, -14.59], [-5.554, 3.142, -14.523], [-0.112, 1.787, -14.224], [-4.522, 1.72, -12.942], [-7.304, 1.701, -12.358], [-1.999, 0.813, -12.2], [-4.99, -1.042, -12.003], [-10.735, 0.8, -11.904], [-1.499, 2.586, -10.412], [-0.064, 5.25, -10.369], [-7.733, 2.644, -10.325], [-9.371, 0.006, -10.302], [-6.163, 0.043, -10.283], [-3.137, 0.017, -10.309], [-4.659, 2.871, -10.06], [-7.758, -0.897, -9.818], [-3.149, 1.854, -9.696], [-1.62, 4.404, -9.686], [-10.858, -1.03, -9.689], [-9.28, 1.792, -9.663], [-6.157, 1.842, -9.629], [-4.644, -0.788, -9.429], [-7.763, -0.898, -7.828], [-10.874, -0.936, -7.79], [-1.568, 4.45, -7.782], [-3.091, 1.791, -7.769], [-9.322, 1.794, -7.773], [-6.215, 1.801, -7.726], [-4.656, -0.84, -7.604], [-9.312, -0.018, -7.22], [-7.767, 2.708, -7.188], [-1.546, 2.666, -7.175], [-0.007, 5.352, -7.18], [-4.652, 2.694, -7.169], [-6.256, 0.02, -7.141], [-3.076, 0.022, -7.124], [-9.322, -0.005, -5.298], [-6.232, 0.004, -5.248], [-7.772, 2.697, -5.277], [-3.087, 0.007, -5.241], [-4.653, 2.684, -5.262], [-0.003, -0.008, -5.28], [-1.545, 2.687, -5.275], [0.004, 1.787, -4.688], [-7.776, -0.896, -4.677], [-9.316, 1.787, -4.692], [-4.662, -0.894, -4.69], [-6.216, 1.799, -4.682], [-1.546, 4.477, -4.672], [-3.101, 1.799, -4.671], [0.0, 1.793, -2.781], [-7.765, -0.897, -2.781], [-9.318, 1.793, -2.781], [-4.659, -0.897, -2.781], [-6.212, 1.793, -2.781], [-1.553, 4.483, -2.781], [-3.106, 1.793, -2.781], [-9.318, 0.0, -2.193], [-6.212, 0.0, -2.193], [-7.765, 2.69, -2.193], [-3.106, 0.0, -2.193], [-4.659, 2.69, -2.193], [0.0, 0.0, -2.193], [-1.553, 2.69, -2.193], [-9.318, 0.0, -0.294], [-6.212, 0.0, -0.294], [-7.765, 2.69, -0.294], [-3.106, 0.0, -0.294], [-4.659, 2.69, -0.294], [0.0, 0.0, -0.294], [-1.553, 2.69, -0.294], [0.0, 1.793, 0.294], [-7.765, -0.897, 0.294], [-9.318, 1.793, 0.294], [-4.659, -0.897, 0.294], [-6.212, 1.793, 0.294], [-1.553, 4.483, 0.294], [-3.106, 1.793, 0.294], [0.0, 1.793, 2.193], [-7.765, -0.897, 2.193], [-9.318, 1.793, 2.193], [-4.659, -0.897, 2.193], [-6.212, 1.793, 2.193], [-1.553, 4.483, 2.193], [-3.106, 1.793, 2.193], [-9.318, 0.0, 2.781], [-6.212, 0.0, 2.781], [-7.765, 2.69, 2.781], [-3.106, 0.0, 2.781], [-4.659, 2.69, 2.781], [0.0, 0.0, 2.781], [-1.553, 2.69, 2.781], [-9.308, -0.003, 4.676], [-6.214, 0.002, 4.689], [-7.759, 2.689, 4.678], [-3.113, 0.007, 4.669], [-4.663, 2.695, 4.696], [-0.001, -0.006, 4.689], [-1.558, 2.688, 4.674], [0.002, 1.802, 5.248], [-7.76, -0.906, 5.281], [-9.302, 1.788, 5.263], [-4.657, -0.884, 5.279], [-6.217, 1.794, 5.289], [-1.575, 4.482, 5.255], [-3.109, 1.789, 5.276], [-10.869, -0.882, 7.135], [-1.59, 4.483, 7.147], [-9.299, 1.778, 7.162], [-4.648, -0.869, 7.181], [-3.105, 1.788, 7.184], [-7.759, -0.919, 7.19], [-6.22, 1.799, 7.205], [-0.012, 5.374, 7.645], [-4.654, 2.718, 7.743], [-1.548, 2.695, 7.738], [-9.311, -0.017, 7.757], [-6.213, -0.008, 7.789], [-3.106, 0.011, 7.826], [-7.774, 2.681, 7.817], [-0.033, 5.358, 9.476], [-4.646, 2.769, 9.613], [-1.537, 2.687, 9.642], [-9.323, -0.036, 9.664], [-6.225, -0.003, 9.681], [-3.083, 0.048, 9.817], [-7.795, 2.661, 9.8], [-0.006, 1.708, 10.202], [-9.451, 1.773, 10.204], [-6.14, 1.804, 10.252], [-3.132, 1.908, 10.244], [-1.472, 4.461, 10.286], [-4.684, -0.87, 10.42], [-7.769, -0.879, 10.396], [-10.624, -2.317, 12.396], [-5.28, 1.578, 12.57], [-2.721, 0.282, 12.68], [-8.026, 1.883, 12.805], [-3.442, 3.057, 13.121], [-8.797, -0.775, 13.227], [-0.566, 3.086, 13.129], [-5.952, -0.984, 13.361], [-2.512, 1.698, 15.1], [-7.946, 3.119, 15.227], [-10.81, -2.234, 15.248], [-5.394, 1.798, 15.35], [-8.742, 0.467, 15.908], [-3.317, 4.428, 15.867], [-6.179, -0.802, 16.166], [-0.759, 3.207, 15.983], [-5.292, 3.138, 17.892], [-10.728, -0.902, 17.778], [-2.74, 1.876, 17.982], [-8.168, 3.247, 18.077], [-6.111, 0.527, 18.725], [-0.682, 4.531, 18.508], [-3.552, 4.642, 18.774], [-8.986, 0.602, 18.76], [-2.645, 3.19, 20.522], [-8.094, -0.805, 20.629], [-10.98, -0.81, 20.571], [-5.54, 3.295, 20.741]]}}, {"contact_face": "(001)", "contact_strains_percent": [2.0, -3.8], "area_angstrom2": 41.8, "formula": "Al45Lu16N45Si15", "electron_barrier_eV": 1.87, "hole_barrier_eV": 3.74, "interface_energy_J_per_m2": 2.11, "rough_electron_barrier_at_the_opposite_face_eV": 2.5, "k_mesh": [6, 4, 1], "largest_force_eV_per_angstrom": 0.065, "relaxation_settled": true, "thickest_mixed_layer_angstrom": 0.0, "contact_atoms": 31, "contact_atoms_over_3.6_angstrom_from_the_semiconductors": 24, "structure_from_the_learned_potential": {"lattice_angstrom": [[0.0, 5.38, 0.0], [-7.765, -2.69, 0.0], [-0.86, 0.755, 38.044]], "species": ["Lu", "Lu", "Si", "Si", "Lu", "Si", "Lu", "N", "N", "N", "N", "N", "Al", "Al", "Al", "Al", "Al", "N", "N", "N", "N", "N", "Al", "Al", "Al", "Al", "Al", "N", "N", "N", "N", "N", "Al", "Al", "Al", "Al", "Al", "N", "N", "N", "N", "N", "Al", "Al", "Al", "Al", "Al", "N", "N", "N", "N", "N", "Al", "Al", "Al", "Al", "Al", "N", "N", "N", "N", "N", "Al", "Al", "Al", "Al", "Al", "N", "N", "N", "N", "N", "Al", "Al", "Al", "Al", "Al", "N", "N", "N", "N", "N", "Al", "Al", "Al", "Al", "Al", "N", "N", "N", "N", "N", "Al", "Al", "Al", "Al", "Al", "Si", "Si", "Lu", "Lu", "Si", "Lu", "Lu", "Si", "Lu", "Lu", "Si", "Si", "Si", "Si", "Lu", "Lu", "Lu", "Lu", "Si", "Si", "Si", "Si", "Lu", "Lu"], "cartesian_positions_angstrom": [[-3.464, 2.393, -14.074], [-7.309, 1.022, -14.052], [-0.588, 0.986, -14.068], [-4.588, -0.298, -13.982], [-2.358, -0.204, -12.262], [-1.393, 2.539, -12.151], [-6.263, -1.632, -11.885], [-4.747, 2.733, -10.383], [-7.745, -2.664, -10.343], [-1.544, 2.707, -10.303], [-6.218, -0.094, -10.268], [-3.061, -0.007, -10.211], [-3.183, 1.822, -9.758], [-6.22, 1.718, -9.715], [-1.484, 4.51, -9.598], [-4.614, -0.897, -9.624], [-0.023, 1.783, -9.59], [-3.114, 1.814, -7.832], [-6.214, 1.779, -7.807], [-1.532, 4.476, -7.749], [-4.653, -0.898, -7.755], [-0.019, 1.789, -7.739], [-3.102, 0.018, -7.187], [-4.664, 2.683, -7.183], [-6.21, -0.002, -7.165], [-7.745, 2.679, -7.148], [-1.575, 2.684, -7.149], [-6.213, 0.0, -5.277], [-3.103, 0.006, -5.29], [-4.66, 2.684, -5.287], [0.006, -0.003, -5.268], [-1.561, 2.687, -5.269], [-0.0, 1.793, -4.673], [-4.656, -0.898, -4.683], [-6.208, 1.79, -4.67], [-1.555, 4.485, -4.675], [-3.111, 1.791, -4.671], [0.0, 1.793, -2.781], [-4.659, -0.897, -2.781], [-6.212, 1.793, -2.781], [-1.553, 4.483, -2.781], [-3.106, 1.793, -2.781], [-6.212, 0.0, -2.193], [-3.106, 0.0, -2.193], [-4.659, 2.69, -2.193], [0.0, 0.0, -2.193], [-1.553, 2.69, -2.193], [-6.212, 0.0, -0.294], [-3.106, 0.0, -0.294], [-4.659, 2.69, -0.294], [0.0, 0.0, -0.294], [-1.553, 2.69, -0.294], [0.0, 1.793, 0.294], [-4.659, -0.897, 0.294], [-6.212, 1.793, 0.294], [-1.553, 4.483, 0.294], [-3.106, 1.793, 0.294], [0.0, 1.793, 2.193], [-4.659, -0.897, 2.193], [-6.212, 1.793, 2.193], [-1.553, 4.483, 2.193], [-3.106, 1.793, 2.193], [-6.212, 0.0, 2.781], [-3.106, 0.0, 2.781], [-4.659, 2.69, 2.781], [0.0, 0.0, 2.781], [-1.553, 2.69, 2.781], [-6.21, 0.006, 4.703], [-3.107, -0.002, 4.701], [-4.666, 2.692, 4.69], [0.006, -0.006, 4.688], [-1.553, 2.69, 4.702], [0.004, 1.782, 5.246], [-4.662, -0.902, 5.262], [-6.21, 1.799, 5.273], [-1.545, 4.491, 5.254], [-3.118, 1.798, 5.246], [0.004, 1.764, 7.158], [-3.127, 1.806, 7.16], [-1.537, 4.501, 7.184], [-4.666, -0.906, 7.191], [-6.202, 1.804, 7.219], [-1.547, 2.682, 7.655], [-3.113, 0.014, 7.689], [-6.233, -0.007, 7.718], [-4.65, 2.696, 7.777], [-7.752, 2.689, 7.776], [-1.537, 2.68, 9.525], [-3.124, 0.032, 9.598], [-6.275, -0.021, 9.613], [-4.615, 2.715, 9.808], [-7.754, 2.659, 9.816], [-1.635, 4.435, 10.126], [-4.691, -0.799, 10.204], [-3.002, 1.785, 10.233], [-0.054, 1.824, 10.303], [-6.154, 1.718, 10.324], [-5.413, 0.4, 12.545], [-1.614, 1.797, 12.567], [-4.309, 3.075, 12.734], [-0.323, 4.525, 12.786], [-2.096, 3.19, 14.529], [-7.079, -0.901, 14.542], [-3.223, 0.428, 14.563], [-5.98, 1.856, 14.612], [-4.266, 3.123, 16.457], [-0.393, 4.461, 16.454], [-5.383, 0.371, 16.473], [-1.498, 1.713, 16.45], [-5.979, 1.824, 18.348], [-2.095, 3.166, 18.337], [-7.093, -0.929, 18.345], [-3.198, 0.422, 18.345], [-4.264, 3.11, 20.23], [-0.396, 4.459, 20.23], [-5.379, 0.36, 20.211], [-1.492, 1.715, 20.23], [-5.992, 1.817, 22.11], [-2.101, 3.189, 22.132], [-7.064, -0.921, 22.123], [-3.223, 0.433, 22.112]]}, "structure_relaxed_in_r2scan": {"lattice_angstrom": [[0.0, 5.38, 0.0], [-7.765, -2.69, 0.0], [-0.803, 0.809, 38.037]], "species": ["Lu", "Lu", "Si", "Si", "Lu", "Si", "Lu", "N", "N", "N", "N", "N", "Al", "Al", "Al", "Al", "Al", "N", "N", "N", "N", "N", "Al", "Al", "Al", "Al", "Al", "N", "N", "N", "N", "N", "Al", "Al", "Al", "Al", "Al", "N", "N", "N", "N", "N", "Al", "Al", "Al", "Al", "Al", "N", "N", "N", "N", "N", "Al", "Al", "Al", "Al", "Al", "N", "N", "N", "N", "N", "Al", "Al", "Al", "Al", "Al", "N", "N", "N", "N", "N", "Al", "Al", "Al", "Al", "Al", "N", "N", "N", "N", "N", "Al", "Al", "Al", "Al", "Al", "N", "N", "N", "N", "N", "Al", "Al", "Al", "Al", "Al", "Si", "Si", "Lu", "Lu", "Si", "Lu", "Lu", "Si", "Lu", "Lu", "Si", "Si", "Si", "Si", "Lu", "Lu", "Lu", "Lu", "Si", "Si", "Si", "Si", "Lu", "Lu"], "cartesian_positions_angstrom": [[-3.435, 2.381, -14.118], [-7.302, 1.014, -14.102], [-0.562, 0.925, -14.053], [-4.604, -0.292, -13.97], [-2.373, -0.18, -12.256], [-1.375, 2.591, -12.156], [-6.279, -1.628, -11.87], [-4.75, 2.737, -10.333], [-7.743, -2.651, -10.305], [-1.538, 2.709, -10.272], [-6.216, -0.091, -10.23], [-3.061, 0.0, -10.187], [-3.18, 1.83, -9.766], [-6.22, 1.72, -9.711], [-1.484, 4.514, -9.601], [-4.616, -0.892, -9.624], [-0.021, 1.792, -9.581], [-3.114, 1.816, -7.809], [-6.215, 1.78, -7.78], [-1.533, 4.478, -7.732], [-4.651, -0.895, -7.732], [-0.018, 1.789, -7.711], [-3.1, 0.022, -7.194], [-4.663, 2.685, -7.188], [-6.209, -0.001, -7.169], [-7.746, 2.679, -7.151], [-1.576, 2.686, -7.153], [-6.212, 0.0, -5.266], [-3.102, 0.008, -5.281], [-4.66, 2.686, -5.277], [0.006, -0.003, -5.259], [-1.56, 2.69, -5.26], [-0.0, 1.794, -4.682], [-4.656, -0.897, -4.692], [-6.208, 1.791, -4.678], [-1.555, 4.486, -4.683], [-3.111, 1.793, -4.68], [0.0, 1.793, -2.781], [-4.659, -0.897, -2.781], [-6.212, 1.793, -2.781], [-1.553, 4.483, -2.781], [-3.106, 1.793, -2.781], [-6.212, 0.0, -2.193], [-3.106, 0.0, -2.193], [-4.659, 2.69, -2.193], [0.0, 0.0, -2.193], [-1.553, 2.69, -2.193], [-6.212, 0.0, -0.294], [-3.106, 0.0, -0.294], [-4.659, 2.69, -0.294], [0.0, 0.0, -0.294], [-1.553, 2.69, -0.294], [0.0, 1.793, 0.294], [-4.659, -0.897, 0.294], [-6.212, 1.793, 0.294], [-1.553, 4.483, 0.294], [-3.106, 1.793, 0.294], [0.0, 1.793, 2.193], [-4.659, -0.897, 2.193], [-6.212, 1.793, 2.193], [-1.553, 4.483, 2.193], [-3.106, 1.793, 2.193], [-6.212, 0.0, 2.781], [-3.106, 0.0, 2.781], [-4.659, 2.69, 2.781], [0.0, 0.0, 2.781], [-1.553, 2.69, 2.781], [-6.212, 0.004, 4.693], [-3.109, -0.004, 4.685], [-4.668, 2.691, 4.679], [0.005, -0.007, 4.676], [-1.554, 2.688, 4.687], [0.002, 1.778, 5.261], [-4.663, -0.903, 5.275], [-6.212, 1.798, 5.29], [-1.546, 4.489, 5.265], [-3.119, 1.796, 5.256], [-0.0, 1.758, 7.153], [-3.13, 1.801, 7.148], [-1.542, 4.494, 7.167], [-4.666, -0.907, 7.182], [-6.207, 1.802, 7.215], [-1.552, 2.678, 7.687], [-3.112, 0.011, 7.723], [-6.238, -0.012, 7.744], [-4.646, 2.695, 7.812], [-7.766, 2.679, 7.824], [-1.546, 2.669, 9.529], [-3.133, 0.024, 9.605], [-6.282, -0.017, 9.621], [-4.609, 2.716, 9.793], [-7.772, 2.646, 9.808], [-1.67, 4.41, 10.22], [-4.704, -0.79, 10.239], [-2.996, 1.764, 10.291], [-0.06, 1.809, 10.331], [-6.153, 1.734, 10.335], [-5.346, 0.411, 12.562], [-1.562, 1.856, 12.51], [-4.267, 3.095, 12.713], [-0.246, 4.598, 12.768], [-2.03, 3.248, 14.502], [-7.032, -0.836, 14.489], [-3.158, 0.495, 14.516], [-5.94, 1.946, 14.592], [-4.197, 3.165, 16.418], [-0.324, 4.495, 16.432], [-5.317, 0.414, 16.436], [-1.445, 1.756, 16.42], [-5.899, 1.856, 18.324], [-2.024, 3.205, 18.315], [-7.04, -0.873, 18.327], [-3.146, 0.472, 18.305], [-4.188, 3.117, 20.234], [-0.312, 4.468, 20.218], [-5.302, 0.359, 20.187], [-1.436, 1.723, 20.196], [-5.919, 1.868, 22.087], [-2.034, 3.242, 22.12], [-7.01, -0.863, 22.092], [-3.168, 0.482, 22.097]]}}], "notes_on_the_results": {"notes": ["the search could add or remove atoms at the chemical potentials given, as if from a reservoir, and the interface energy includes what that gained; had the two crystals been their only source, with pure elements left over, the same cells would give 2.04 J/m², or less if those elements reacted in turn"]}, "run_times": ["structure search with the learned potential PET-MAD, 5 runs (121 to 190 atoms): 450 to 887 s each on 16 vCPUs (AMD EPYC, Intel Xeon).", "r²SCAN relaxation in our DFT code, 4 runs (121 to 166 atoms): 384 to 1,331 s each on 16 vCPUs (Intel Xeon).", "r²SCAN single point in our DFT code, 4 runs (121 to 166 atoms): 312 to 827 s each on 16 vCPUs (Intel Xeon)."]}